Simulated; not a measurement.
{"formula": "HgB2F6", "space_group": "C2/c", "property": "effective masses", "method": {"name": "r²SCAN+rVV10 without spin–orbit coupling or phonons, as the bare bands' conductivity masses, averaged over each edge's carriers at 300 K", "program": "The DFT code and BoltzTraP2 26.3.1", "known_error": "We have no test on bands as narrow as its holes', whose masses depend strongly on the functional, and whose real carriers often hop as small polarons, while in our tests the electrons' masses of 12 semiconductors were 8% off HSE06's."}, "notes": ["A carrier's mass is the harmonic mean over directions.", "The distance to the next band is the least at one k-point, among the states within 0.1 eV of the edge.", "A density-of-states mass gives the effective density of states at 300 K, and can lie under the conductivity mass where a band isn't parabolic.", "Spin–orbit coupling on its heavy atoms can change the masses markedly.", "Coordinates of k are in the reciprocal axes of the conventional cell.", "The remaining notes are on the crystal's structure and ground state.", "The gap of a halide in r²SCAN+rVV10 is typically 25 to 35% too narrow, by our tests."], "caution": "The crystal's structure or ground state is in some doubt; see the notes after the results.", "structure": {"cell": {"a": 12.439, "b": 11.151, "c": 4.599, "beta": 106.97}, "sites": [["Hg", "4e", 0, 0.1026, 0.25], ["B", "8f", 0.1649, 0.3891, 0.0043], ["F", "8f", 0.1193, 0.3175, 0.7762], ["F", "8f", 0.1052, 0.4295, 0.1789], ["F", "8f", 0.2281, 0.0833, 0.9289]], "relaxed_in": "r²SCAN+rVV10", "starting_structure": "a calculated one from the Alexandria database"}, "values": {"electron_mass_mₑ": 1.1, "electron_masses_by_direction_mₑ": {"along b": 0.83, "at 4° from c": 0.84, "at 4° from the normal to the bc plane": 2.8}, "electron_density_of_states_mass_mₑ": 1.5, "effective_density_of_conduction_states_at_300_K_per_cm3": 4.4e+19, "conduction_bottom_at": "zone-boundary point k = (1, 0, 0)", "distance_to_the_next_conduction_band_eV": 1.06, "hole_mass_mₑ": 8.4, "hole_masses_by_direction_mₑ": {"along c": 4.4, "along b": 11, "normal to the bc plane": 24}, "hole_density_of_states_mass_mₑ": 7.2, "effective_density_of_valence_states_at_300_K_per_cm3": 4.9e+20, "valence_top_at": "Γ", "distance_to_the_next_valence_band_eV": 2.12}, "ground_state": {"method": "r²SCAN+rVV10", "program": "dft", "energy_above_hull_meV_per_atom": 72, "magnetic_order": "none"}, "notes_on_the_results": {"notes": ["The remaining notes are on the crystal's structure and ground state.", "The crystal's relaxation moved far from the starting structure."]}, "run_times": {"this_property": ["r²SCAN+rVV10 single point with band energies, 5 runs (18 atoms, 36 k-points): from 9 s (bands at 56 k-points) to 48 s (bands at 299 k-points) on 16 vCPUs (Intel Xeon), summing to 2.2 min.", "BoltzTraP2, band interpolation and Boltzmann transport (18 atoms, 2 bands, 532 irreducible k-points): 4 s on 4 vCPUs (AMD EPYC).", "Together these used 36 vCPU-minutes."]}}